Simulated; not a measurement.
{"formula": "BaLaSe2F", "space_group": "P4/nmm", "property": "spin–orbit splittings at the band edges", "method": {"name": "r²SCAN with spin–orbit coupling", "program": "dft", "known_error": "In our tests on 11 semiconductors with no atom heavier than tellurium, r²SCAN's split-off energies were typically 5% under the measured ones (in Carrier and Wei, arXiv:cond-mat/0403409), while its gaps are usually too narrow, and its spin splittings have had only one test against measurement (Sakano et al., arXiv:1205.3005)."}, "notes": ["The bands, and so the gap, were made self-consistent with spin–orbit coupling, with no atom moved.", "The crystal has an inversion, which with time reversal keeps every level twofold, so no band's spins are split."], "caution": "The crystal's structure or ground state is in some doubt; see the notes after the results.", "structure": {"origin_choice": 2, "cell": {"a": 4.346, "c": 14.874}, "sites": [["Ba", "2c", 0.25, 0.25, 0.1003], ["La", "2c", 0.25, 0.25, 0.6222], ["Se", "2c", 0.25, 0.25, 0.406], ["Se", "2c", 0.25, 0.25, 0.8049], ["F", "2a", 0.75, 0.25, 0]], "relaxed_in": "r²SCAN+rVV10", "starting_structure": "a calculated one from the Alexandria database"}, "values": {"r²SCAN_gap_without_the_coupling_eV": 0.56, "r²SCAN_gap_with_the_coupling_eV": 0.43, "valence_top_at": "Γ", "conduction_bottom_at": "Γ", "valence_spin_splitting_meV": 0, "valence_spin_splitting_coefficient_α_eV_Å": 0, "conduction_spin_splitting_meV": 0, "conduction_spin_splitting_coefficient_α_eV_Å": 0}, "ground_state": {"method": "r²SCAN+rVV10", "program": "dft", "energy_above_hull_meV_per_atom": 115, "magnetic_order": "none"}, "notes_on_the_results": {"notes": ["Without the coupling, neither edge is a threefold level that lies clear of the other bands, so no split-off energy is given.", "The remaining notes are on the crystal's structure and ground state.", "At its size, the gap in r²SCAN+rVV10 is typically 20 to 40% too narrow, by our tests, and can be under half the real one."]}, "run_times": {"this_property": ["r²SCAN single point, 2 runs (10 atoms): 11 s (32 k-points) and 20 s (144 k-points) on 4 vCPUs (Intel Xeon).", "r²SCAN single point with band energies, 5 runs (10 atoms, 100 k-points): from 14 s (bands at 9 k-points) to 34 s (bands at 66 k-points) on 4 vCPUs, summing to 96 s.", "r²SCAN+SOC single point with band energies (10 atoms, 50 k-points, with a search for the band edges over many further k-points): 14 s on 16 vCPUs (AMD EPYC).", "Together these used 12 vCPU-minutes."]}}